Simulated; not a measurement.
{"formula": "Ti2C", "space_group": "Pnma", "property": "electric field gradients and quadrupole couplings", "method": {"name": "r²SCAN", "program": "our DFT code", "known_error": "In our tests on 74 crystals, 83 quadrupole couplings of various elements lay typically 10% from the measured ones, and within 25% four times in five, though small ones can be far off."}, "notes": ["The gradients are for atoms at rest. Vzz is the tensor's principal value of largest size. A coupling is the size of eQVzz/h, for the isotope's tabulated quadrupole moment Q (Stone, IAEA, INDC(NDS)-0833, 2021). A site's number counts its element's sites in the structure's order."], "caution": "Some of these results are doubtful; see the notes after them.", "values": {"sites": {"Ti1": {"Vzz_1e21_V_per_m2": 1.05, "asymmetry": 0.29, "Vzz_axis": "at 57° to its shortest bond (to C)", "isotope": "49Ti", "quadrupole_coupling_size_MHz": 6.3, "highest_NQR_line_MHz": 1.34}, "Ti2": {"Vzz_1e21_V_per_m2": 7.77, "asymmetry": 0.87, "Vzz_axis": "at 89° to its shortest bond (to C)", "isotope": "49Ti", "quadrupole_coupling_size_MHz": 46.4, "highest_NQR_line_MHz": 9.15}, "C": {"Vzz_1e21_V_per_m2": 0.51, "asymmetry": 0.09}}}, "structure": {"cell": {"a": 10.123, "b": 3.132, "c": 5.014}, "sites": [["Ti", "4c", 0.0204, 0.25, 0.2405], ["Ti", "4c", 0.2268, 0.25, 0.8519], ["C", "4c", 0.3714, 0.25, 0.552]], "relaxed_in": "r²SCAN", "starting_structure": "a calculated one from the Alexandria database"}, "ground_state": {"method": "r²SCAN", "program": "our DFT code", "energy_above_hull_meV_per_atom": 26, "magnetic_order": "none"}, "repeats": [{"of": "a calculation of field gradients", "report": ["Electric field gradients at Ti, by VASP in r²SCAN, for the crystal at rest. Vzz is the tensor's principal value of largest size, in 10²¹ V/m², and η its asymmetry. C_Q is the size of eQVzz/h, for ⁴⁹Ti, which has spin 7/2 and Q = +247 mb. Every atom is held where it was in our DFT code's calculation of the field gradients.", "Ti1: Vzz = +1.01 at 58° to its shortest bond (to C) and η = 0.29, so ⁴⁹Ti has C_Q = 6.05 MHz and its highest NQR line at 1.28 MHz.", "Ti2: Vzz = +7.71 at 89° to its shortest bond (to C) and η = 0.87, so ⁴⁹Ti has C_Q = 46.0 MHz and its highest NQR line at 9.06 MHz.", "Of these sites Ti2 counts, since its gradient is the largest.", "Vzz at other sites: C +0.54.", "In our tests in r²SCAN, gradients of over 10²¹ V/m² differed between the two codes by 2.5% in the median, and by 14% or more at one site in ten.", "The number of sites follows from the structure, which the repeat holds, so it isn't checked."]}], "notes_on_the_results": {"notes": ["At C, a coarser mesh of k-points may change the gradient by up to a quarter, or by 0.04 × 10²¹ V/m² where it is small.", "Where the asymmetry is near 1, Vzz's sign and axis say little.", "The remaining notes are on the crystal's structure and ground state.", "Another structure of this formula, one from the Materials Project in space group Fd-3m, lies 21 meV per atom below the crystal."]}, "run_times": {"this_property": ["Our DFT code, r²SCAN single point with electric field gradients, 2 runs (12 atoms): 7 s (576 k-points) and 12 s (1,200 k-points) on 16 vCPUs (AMD EPYC)."]}}